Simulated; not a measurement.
{"series": "Al(N(CH3)2)2(acac)* → Al(N(CH3)2)(acac)* + N(CH3)2* (acac is acetylacetonate, C5H7O2), on the clean faces of conductors", "what_changes": "the face", "about": "These values are gathered from the members' own records, and the series may have further members that aren't given here. A pair of members is compared in the methods that have both. The methods disagree on it if two put it in opposite orders, each by more than any stated margin, and it's otherwise too close to tell if one is within that margin. Signs are counted likewise. A percentage is null where the mean size is within the margin. Agreement between methods doesn't show that they're right.", "quantities": [{"quantity": "the reaction's energy, in eV", "methods_and_checks": ["Plane-wave PAW DFT. rev-vdW-DF2 made the structures and vibrations, from starts that learned potentials proposed, and r²SCAN+rVV10, optB88-vdW and RPBE are single points on those structures. optB88-vdW is close kin to rev-vdW-DF2, so their agreement shows little, and RPBE has no dispersion, so it binds large fragments too weakly. A star marks what is adsorbed. Each fragment is alone in its cell on a clean face, where a film that grows is crowded and rough. Energies are electronic, with no zero-point energy unless they say so. Against 9 binding energies of H, O and small molecules on Ru, Rh and Ir, derived from measurements, the mean absolute error was 0.33 eV (29% of the mean size) in rev-vdW-DF2, 0.49 (43%) in r²SCAN+rVV10, 0.33 (29%) in optB88-vdW and 0.29 (25%) in RPBE. In rev-vdW-DF2, all of them were too strong. RPBE's error is mostly that of NH₃ and two alkanes, which it binds too weakly or not at all. In rev-vdW-DF2, 7 differences between them of over 0.2 eV (0.61 on average) were 25% off, and 100% had the right sign. So rev-vdW-DF2 missed our pass mark (0.2 eV and 25%, with differences under 50% off and 85% right in sign). Trends between faces are barely tested. No measured case had a halogen, a precursor or a large ligand, or was on Mo or a compound. In all 26 whole reactions that were checked against tabulated enthalpies (of metal halides, carbonyls and RuO₄), all four methods put the way from the gaseous precursor to the film too far uphill, by a mean 1.6 to 1.9 eV a molecule (47% to 57% of the mean size). Their spread doesn't show this error, and how it's shared among the steps is unknown."], "members": [{"member": "Al₃Sc(111)", "rev-vdW-DF2": -0.08, "r²SCAN+rVV10": 0.0, "optB88-vdW": -0.02, "RPBE": -0.59}, {"member": "CoAl(110)", "rev-vdW-DF2": -0.16, "r²SCAN+rVV10": -0.09, "optB88-vdW": -0.21, "RPBE": -0.93}, {"member": "IrAl(110)", "rev-vdW-DF2": -0.34, "r²SCAN+rVV10": -0.23, "optB88-vdW": -0.44, "RPBE": -1.12}, {"member": "NiAl(100)", "rev-vdW-DF2": -0.28, "r²SCAN+rVV10": -0.31, "optB88-vdW": -0.33, "RPBE": -0.44}, {"member": "NiAl(110)", "rev-vdW-DF2": -0.13, "r²SCAN+rVV10": -0.17, "optB88-vdW": -0.09, "RPBE": -0.14}, {"member": "Ni₂Al₃(10-11)", "rev-vdW-DF2": -0.31, "r²SCAN+rVV10": -0.3, "optB88-vdW": -0.17, "RPBE": -0.41}, {"member": "RhAl(110)", "rev-vdW-DF2": -0.38, "r²SCAN+rVV10": -0.31, "optB88-vdW": -0.44, "RPBE": -1.15}, {"member": "RuAl(100)", "rev-vdW-DF2": -0.05, "r²SCAN+rVV10": 0.03, "optB88-vdW": 0.04, "RPBE": -0.08}, {"member": "RuAl(110)", "rev-vdW-DF2": 0.15, "r²SCAN+rVV10": 0.22, "optB88-vdW": 0.07, "RPBE": -0.65}, {"member": "η₂-CuAl(001)", "rev-vdW-DF2": -0.15, "r²SCAN+rVV10": -0.14, "optB88-vdW": -0.08, "RPBE": -0.13}, {"member": "θ-CuAl₂(001)", "rev-vdW-DF2": -0.06, "r²SCAN+rVV10": -0.03, "optB88-vdW": -0.02, "RPBE": -0.11}, {"member": "θ-CuAl₂(101)", "rev-vdW-DF2": -0.37, "r²SCAN+rVV10": -0.38, "optB88-vdW": -0.38, "RPBE": -0.09}], "agreement": {"margin": 0.05, "all methods but RPBE": {"on_each_member's_sign": {"agree": 9, "disagree": 0, "too_close_to_tell": 3}, "on_each_pair's_order": {"agree": 48, "disagree": 5, "too_close_to_tell": 13}}, "all methods": {"on_each_member's_sign": {"agree": 8, "disagree": 1, "too_close_to_tell": 3}, "on_each_pair's_order": {"agree": 27, "disagree": 23, "too_close_to_tell": 16}}, "r²SCAN+rVV10 against rev-vdW-DF2": {"on_each_member's_sign": {"agree": 9, "disagree": 0, "too_close_to_tell": 3}, "on_each_pair's_order": {"agree": 51, "disagree": 1, "too_close_to_tell": 14}, "mean_difference": 0.0375, "mean_absolute_difference_as_percent_of_the_mean_size": 24.8, "mean_absolute_difference_in_changes_between_members_as_percent_of_their_mean_size": 30.9}, "optB88-vdW against rev-vdW-DF2": {"on_each_member's_sign": {"agree": 9, "disagree": 0, "too_close_to_tell": 3}, "on_each_pair's_order": {"agree": 51, "disagree": 0, "too_close_to_tell": 15}, "mean_difference": 0.0075, "mean_absolute_difference_as_percent_of_the_mean_size": 32.1, "mean_absolute_difference_in_changes_between_members_as_percent_of_their_mean_size": 48.5}, "RPBE against rev-vdW-DF2": {"on_each_member's_sign": {"agree": 10, "disagree": 1, "too_close_to_tell": 1}, "on_each_pair's_order": {"agree": 30, "disagree": 17, "too_close_to_tell": 19}, "mean_difference": -0.307, "mean_absolute_difference_as_percent_of_the_mean_size": 174.0, "mean_absolute_difference_in_changes_between_members_as_percent_of_their_mean_size": 240.6}}}, {"quantity": "the barrier, as the rise from the reactants to the highest of them, the top and the products, in eV", "methods_and_checks": ["Plane-wave PAW DFT. rev-vdW-DF2 made the structures and vibrations, from starts that learned potentials proposed, and r²SCAN+rVV10, optB88-vdW and RPBE are single points on those structures. optB88-vdW is close kin to rev-vdW-DF2, so their agreement shows little, and RPBE has no dispersion, so it binds large fragments too weakly. A star marks what is adsorbed. Each fragment is alone in its cell on a clean face, where a film that grows is crowded and rough. Energies are electronic, with no zero-point energy unless they say so. Against 15 barriers of small molecules on Ru, Rh, Ir and NiAl, derived from measurements (three are those of functionals that match molecular beams, one of them RPBE), the mean absolute error was 0.41 eV (46% of the mean size) in rev-vdW-DF2, 0.50 (55%) in r²SCAN+rVV10, 0.35 (39%) in optB88-vdW and 0.16 (18%) in RPBE. On average rev-vdW-DF2 put the 7 from the gas 0.56 eV (77%) too low, the 5 splittings on the surface 0.29 eV (31%) too low and the 3 recombinations 0.28 eV (22%) too high. In rev-vdW-DF2, 29 differences between them of over 0.2 eV (0.87 on average) were 58% off, and 86% had the right sign. So rev-vdW-DF2 missed our pass mark (0.2 eV and 25%, with differences under 50% off and 85% right in sign). RPBE met it. Trends between faces are barely tested. No measured case had a halogen, a precursor or a large ligand, or was on Mo or a silicide. In all 26 whole reactions that were checked against tabulated enthalpies (of metal halides, carbonyls and RuO₄), all four methods put the way from the gaseous precursor to the film too far uphill, by a mean 1.6 to 1.9 eV a molecule (47% to 57% of the mean size). Their spread doesn't show this error, and how it's shared among the steps is unknown."], "members": [{"member": "Al₃Sc(111)", "r²SCAN+rVV10": 0.95, "optB88-vdW": 0.92, "RPBE": 0.35}, {"member": "CoAl(110)", "note": "The top had the program's warning on its electronic state: unconfirmed nonmagnetic state.", "rev-vdW-DF2": 0.95, "r²SCAN+rVV10": 1.13, "optB88-vdW": 1.01, "RPBE": 0.94}, {"member": "IrAl(110)", "rev-vdW-DF2": 0.73, "r²SCAN+rVV10": 0.84, "optB88-vdW": 0.77, "RPBE": 0.69}, {"member": "NiAl(100)", "rev-vdW-DF2": 0.58, "r²SCAN+rVV10": 0.65, "optB88-vdW": 0.56, "RPBE": 0.5}, {"member": "NiAl(110)", "rev-vdW-DF2": 0.3, "r²SCAN+rVV10": 0.25, "optB88-vdW": 0.31, "RPBE": 0.23}, {"member": "Ni₂Al₃(10-11)", "rev-vdW-DF2": 0.52, "r²SCAN+rVV10": 0.63, "optB88-vdW": 0.53, "RPBE": 0.4}, {"member": "RhAl(110)", "rev-vdW-DF2": 0.35, "r²SCAN+rVV10": 0.54, "optB88-vdW": 0.19, "RPBE": 0.0}, {"member": "RuAl(100)", "note": "The top had the program's warning on its electronic state: density in vacuum.", "rev-vdW-DF2": 0.26, "r²SCAN+rVV10": 0.31, "optB88-vdW": 0.31, "RPBE": 0.49}, {"member": "RuAl(110)", "rev-vdW-DF2": 0.89, "r²SCAN+rVV10": 1.0, "optB88-vdW": 0.9, "RPBE": 0.88}, {"member": "η₂-CuAl(001)", "rev-vdW-DF2": 0.5, "r²SCAN+rVV10": 0.62, "optB88-vdW": 0.48, "RPBE": 0.35}, {"member": "θ-CuAl₂(001)", "rev-vdW-DF2": 1.09, "r²SCAN+rVV10": 1.4, "optB88-vdW": 1.12, "RPBE": 0.59}, {"member": "θ-CuAl₂(101)", "rev-vdW-DF2": 0.16, "r²SCAN+rVV10": 0.15, "optB88-vdW": 0.15, "RPBE": 0.03}]}]}